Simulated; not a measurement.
{"formula": "Ti3Mo2Ga", "space_group": "Cmmm", "property": "Bader charges", "method": {"name": "r²SCAN, with Bader's analysis of the density", "program": "our DFT code", "known_error": "In our tests on over 100 crystals, our DFT code's and VASP's mean charges of an element differed by 0.01 e in the median, and by about 0.3 e at most, in perchlorates, where our DFT code's match a calculation with all the electrons."}, "notes": ["Sites are numbered by element in the order of the structure's list, and are given only where an element's atoms differ by 0.05 e or more.", "A Bader charge is not an oxidation state: in a salt it's usually smaller, and in an alloy it also counts how the atoms share the space.", "Our own script averages the atoms' charges, and gives any maximum of the density on a bond between two like atoms of a non-metal or metalloid to those atoms.", "Electrons between the atoms, as in an electride, count as an atom's unless the density has a maximum there."], "values": {"mean_charges_e": {"Ti": 1.13, "Mo": -1.13, "Ga": -1.12}, "charges_of_unlike_sites_e": {"Mo1": -1.16, "Mo2": -1.02, "Mo3": -1.17}, "mean_basin_volumes_Å3": {"Ti": 10.7, "Mo": 21.1, "Ga": 20.2}}, "structure": {"cell": {"a": 4.503, "b": 13.504, "c": 6.224}, "sites": [["Ti", "4k", 0, 0, 0.2402], ["Ti", "8n", 0, 0.3357, 0.2407], ["Mo", "2b", 0.5, 0, 0], ["Mo", "2c", 0.5, 0, 0.5], ["Mo", "4i", 0, 0.1679, 0], ["Ga", "4j", 0, 0.1588, 0.5]], "relaxed_in": "r²SCAN", "starting_structure": "a calculated one from the Alexandria database"}, "ground_state": {"method": "r²SCAN", "program": "our DFT code", "energy_above_hull_meV_per_atom": 44, "magnetic_order": "none"}, "run_times": {"this_property": ["Our DFT code, r²SCAN single point with Bader charges (12 atoms, 480 k-points): 17 s on 16 vCPUs (AMD EPYC)."]}}